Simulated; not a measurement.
{"formula": "Sr3CaNp2N6", "space_group": "C2/m", "property": "Mössbauer parameters", "of": {"nucleus": "237Np"}, "method": {"name": "r²SCAN", "program": "dft", "known_error": "In our tests its isomer shifts missed 6 measured ones by 6 mm/s on average, of a range of 92."}, "notes": ["The parameters are for atoms at rest. They are calculated with harder PAW data than usual. Velocities are for the γ ray of 59.54 keV. The coupling is eQVzz, for the ground level's tabulated quadrupole moment Q of +3886 mb (Stone, IAEA, INDC(NDS)-0833, 2021).", "The isomer shift is against NpAl₂, from the density at the nucleus by a straight line that is fitted to the measured shifts of 6 sites. So few sites, of which only one is in a metal, make the known error itself unsure. The one of Np(VI) was missed by 16 mm/s when it was left out of the fit. We haven't compared this nucleus's calculated couplings with measured ones.", "Spin–orbit coupling is left out, which can move the gradients at and beside Np. In our tests it moved some heavy elements' by next to nothing, and Bi's in Bi₂Se₃ by over half.", "The gradients are those of the magnetic state, whose order, uneven filling of the orbitals or slight distortion can give a site a gradient or an asymmetry that the structure's symmetry forbids.", "The remaining notes are on the crystal's structure and ground state.", "A partly filled 5f shell has several states in r²SCAN, and a calculation can end in one that is up to 0.1 eV per atom above the lowest, with another gap and another ranking of the magnetic orders.", "The ground state's moments on neptunium are the spins alone, without the orbital moments that spin–orbit coupling brings. The real moments on neptunium, and their order, may be quite different, or they may vanish.", "r²SCAN puts the filled 5f levels of neptunium too high and the empty ones too low, so the real gap may be much wider than r²SCAN's.", "With spin–orbit coupling a gap in r²SCAN is usually too narrow, so it needn't be nearer the real one than the gap without.", "r²SCAN can choose the wrong magnetic order, or give one to a crystal that really has none."], "caution": "The crystal's structure or ground state is in some doubt; see the notes after the results.", "structure": {"cell": {"a": 15.186, "b": 3.669, "c": 7.345, "beta": 105.41}, "sites": [["Sr", "2a", 0, 0, 0], ["Sr", "4i", 0.337, 0, 0.6606], ["Ca", "2c", 0, 0, 0.5], ["Np", "4i", 0.3321, 0, 0.1766], ["N", "4i", 0.1655, 0, 0.6167], ["N", "4i", 0.1887, 0, 0.0822], ["N", "4i", 0.4723, 0, 0.2378]], "relaxed_in": "r²SCAN", "starting_structure": "a calculated one from the Alexandria database"}, "values": {"sites": {"Np": {"isomer_shift_mm_per_s": -27, "quadrupole_coupling_mm_per_s": null}}}, "ground_state": {"method": "r²SCAN", "program": "dft", "energy_above_hull_meV_per_atom": 7, "magnetic_order": "antiferromagnetic"}, "notes_on_the_results": {"notes": ["At Np the calculation gives a quadrupole coupling eQVzz of +47.43 to +49.59 mm/s, from Vzz = +24.2 to +25.3 at 48° to its shortest bond (to N) and η = 0.55 to 0.62, with Vzz in 10²¹ V/m².", "No quadrupole coupling is given as a value, since the f shell may be partly filled, and this calculation can't be relied on for which of its orbitals are filled.", "No hyperfine field is given, since at Np it usually comes mostly from the 5f electrons' orbital moment, which needs spin–orbit coupling.", "The remaining notes are on the crystal's structure and ground state.", "In its magnetic order, a distortion strains the crystal by up to 0.2% and shifts atoms by up to 0.03 Å, which is averaged out in the structure that is given.", "The ground state's band edges weren't searched for again with spin–orbit coupling, so its gap with that may be too wide."]}, "run_times": {"this_property": ["r²SCAN single point with electric field gradients, with its SCF unconverged (48 atoms, 72 k-points, spin-polarised, 800 eV cutoff): 56 min on 32 vCPUs (Intel Xeon).", "r²SCAN single point with electric field gradients (48 atoms, 72 k-points, spin-polarised, 800 eV cutoff): 82 min on 32 vCPUs (Intel Xeon).", "Together these used 74 vCPU-hours."]}}